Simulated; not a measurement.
{"formula": "Cs2GdYO4", "space_group": "P-3m1", "property": "band gap", "method": {"name": "HSE06, without phonons or spin–orbit coupling", "program": "dft", "known_error": "In our tests on crystals other than halides to which it gave 4 to 6 eV, HSE06 missed 14 measured band gaps by 0.4 eV on average, nearly always too narrow, and 28 edges of absorption by as much, either way."}, "notes": ["Whether the gap is direct is judged in the zone of the magnetic cell, which is twice as large as the crystal's primitive cell and folds its bands.", "HSE06 with spin–orbit coupling isn't set up here for magnets.", "The remaining notes are on the crystal's structure and ground state.", "r²SCAN can choose the wrong magnetic order, or give one to a crystal that really has none."], "values": {"band_gap_eV": 4.2, "gap_type": "indirect", "least_direct_gap_eV": 4.34, "band_gap_with_spin_orbit_eV": null}, "structure": {"cell": {"a": 3.561, "c": 13.677}, "sites": [["Cs", "2d", "1/3", "2/3", 0.2511], ["Gd", "1a", 0, 0, 0], ["Y", "1b", 0, 0, 0.5], ["O", "2d", "1/3", "2/3", 0.5815], ["O", "2d", "1/3", "2/3", 0.9158]], "relaxed_in": "r²SCAN", "starting_structure": "a calculated one from the Open Quantum Materials Database"}, "ground_state": {"method": "r²SCAN", "program": "dft", "energy_above_hull_meV_per_atom": 2, "band_gap_eV": 3.25, "magnetic_order": "antiferromagnetic"}, "run_times": {"this_property": ["HSE06 single point with band energies (16 atoms, 36 k-points, bands at 4 k-points, spin-polarised): 99 s on 16 vCPUs (Intel Xeon)."]}}